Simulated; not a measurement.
{"formula": "Li2YInBr6", "space_group": "R3", "property": "effective masses", "method": {"name": "r²SCAN+rVV10 without spin–orbit coupling or phonons, as the bare bands' conductivity masses, averaged over each edge's carriers at 300 K", "program": "The DFT code and BoltzTraP2 26.3.1"}, "notes": ["A carrier's mass is the harmonic mean over directions.", "The distance to the next band is the least at one k-point, among the states within 0.1 eV of the edge.", "Spin–orbit coupling on its heavy atoms can change the masses markedly.", "Coordinates of k are in the reciprocal axes of the conventional cell.", "The remaining notes are on the crystal's structure and ground state.", "The gap of a halide in r²SCAN+rVV10 is typically 25 to 35% too narrow, by our tests."], "caution": "Some of these results are doubtful; see the notes after them.", "structure": {"cell": {"a": 7.158, "c": 19.359}, "sites": [["Li", "3a", 0, 0, 0], ["Li", "3a", 0, 0, 0.4879], ["Y", "3a", 0, 0, 0.6813], ["In", "3a", 0, 0, 0.2078], ["Br", "9b", 0.0135, 0.3348, 0.0826], ["Br", "9b", 0.0045, 0.582, 0.253]], "relaxed_in": "r²SCAN+rVV10", "starting_structure": "a calculated one from the Alexandria database"}, "values": {"electron_mass_mₑ": 5.3, "electron_masses_by_direction_mₑ": {"in the ab plane": 4.9, "along c": 6.1}, "electron_density_of_states_mass_mₑ": 14, "effective_density_of_conduction_states_at_300_K_per_cm3": 1.3e+21, "conduction_bottom_at": "near k = (0.22, 0.25, 1.02)", "distance_to_the_next_conduction_band_eV": 0.01, "hole_mass_mₑ": 3.4, "hole_masses_by_direction_mₑ": {"in the ab plane": 3.9, "along c": 2.6}, "hole_density_of_states_mass_mₑ": 6.1, "effective_density_of_valence_states_at_300_K_per_cm3": 3.8e+20, "valence_top_at": "near k = (0.17, −0.13, 1.5)", "distance_to_the_next_valence_band_eV": 1.3}, "ground_state": {"method": "r²SCAN+rVV10", "program": "dft", "energy_above_hull_meV_per_atom": 42, "magnetic_order": "none"}, "notes_on_the_results": {"notes": ["The conduction band comes within 0.02 eV of its bottom at a point near k = (0.34, 0.29, 0.33) too."], "on_the_method": {"known_error": "We have no test on bands as narrow as its electrons' and holes', whose masses depend strongly on the functional, and whose real carriers often hop as small polarons."}}, "run_times": {"this_property": ["r²SCAN+rVV10 single point with band energies, 2 runs (10 atoms, 50 k-points): 9 s (bands at 2 k-points) and 21 s (bands at 40 k-points) on 4 vCPUs (Intel Xeon).", "r²SCAN+rVV10 single point with band energies, 4 runs (10 atoms, 50 k-points): from 19 s (bands at 274 k-points) to 27 s (bands at 320 k-points) on 16 vCPUs (Intel Xeon), summing to 88 s.", "BoltzTraP2, band interpolation and Boltzmann transport (10 atoms, 5 bands, 432 irreducible k-points): 4 s on 4 vCPUs (AMD EPYC).", "Together these used 26 vCPU-minutes."]}}